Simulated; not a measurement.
{"series": "Core levels after a step on bare Ru(0001): first MCl₅ dissociates at its bond to Cl; and in this step the fragment gives Cl to the face", "what_changes": "the central atom M", "about": "These values are gathered from the members' own records, and the series may have further members that aren't given here. A pair of members is compared in the methods that have both. The methods disagree on it if two put it in opposite orders, each by more than any stated margin, and it's otherwise too close to tell if one is within that margin. Signs are counted likewise. A percentage is null where the mean size is within the margin. Agreement between methods doesn't show that they're right.", "quantities": [{"quantity": "Cl 2p3/2 binding energy from the Fermi level, in eV", "methods_and_checks": ["Plane-wave PAW DFT in VASP 6.6.1, as the difference of total energies with and without a core hole, corrected on a surface for the hole's periodic images. Each functional takes the same structure, which r²SCAN+rVV10 in our DFT code relaxed, mostly from a learned potential's proposal. Each element's binding energies are tied to one measured line, so the functionals' agreement on their size shows little, and it's their changes between members that test them. The runs have a frozen core, and on our test molecules r²SCAN's 2p shifts of Al, Si, P and S were on average 6 to 7% larger than all-electron PySCF's, by up to 0.6 eV, and some metals' were off by as large a share or more. A small shift whose initial- and final-state parts nearly cancel can be off by a larger one. A member with unlike atoms of an element gives the sort that its note names. Unless the quantity names an element, that atom can be of another element from one member to the next, as the one that binds comes first. Outside metals each face has its own zero, its vacuum level, so a change of binding energy between faces includes that of their potentials, and spectra wouldn't show it as it stands. Members can differ in their site and coverage, and their own records have the known errors."], "members": [{"member": "Mo", "note": "2p3/2 of Cl, bonded to 3 Ru of the surface; its own record has a doubt; its sort is unchecked against measurements", "r²SCAN": 198.79, "RPBE": 198.87, "PBEsol": 198.93}, {"member": "W", "note": "2p3/2 of Cl, bonded to 3 Ru of the surface; its sort is unchecked against measurements", "r²SCAN": 198.84, "RPBE": 198.92, "PBEsol": 198.98}], "agreement": {"margin": 0.1, "all methods": {"on_each_member's_sign": {"agree": 2, "disagree": 0}, "on_each_pair's_order": {"agree": 0, "disagree": 0, "too_close_to_tell": 1}}, "RPBE against r²SCAN": {"on_each_member's_sign": {"agree": 2, "disagree": 0}, "on_each_pair's_order": {"agree": 0, "disagree": 0, "too_close_to_tell": 1}, "mean_difference": 0.08, "mean_absolute_difference_as_percent_of_the_mean_size": 0.0, "mean_absolute_difference_in_changes_between_members_as_percent_of_their_mean_size": null}, "PBEsol against r²SCAN": {"on_each_member's_sign": {"agree": 2, "disagree": 0}, "on_each_pair's_order": {"agree": 0, "disagree": 0, "too_close_to_tell": 1}, "mean_difference": 0.14, "mean_absolute_difference_as_percent_of_the_mean_size": 0.1, "mean_absolute_difference_in_changes_between_members_as_percent_of_their_mean_size": null}}}, {"quantity": "shift from the substrate's own line, of a surface atom that the species has changed, in eV", "methods_and_checks": ["Plane-wave PAW DFT in VASP 6.6.1, as the difference of total energies with and without a core hole, corrected on a surface for the hole's periodic images. Each functional takes the same structure, which r²SCAN+rVV10 in our DFT code relaxed, mostly from a learned potential's proposal. Each element's binding energies are tied to one measured line, so the functionals' agreement on their size shows little, and it's their changes between members that test them. The runs have a frozen core, and on our test molecules r²SCAN's 2p shifts of Al, Si, P and S were on average 6 to 7% larger than all-electron PySCF's, by up to 0.6 eV, and some metals' were off by as large a share or more. A small shift whose initial- and final-state parts nearly cancel can be off by a larger one. A member with unlike atoms of an element gives the sort that its note names. Unless the quantity names an element, that atom can be of another element from one member to the next, as the one that binds comes first. Outside metals each face has its own zero, its vacuum level, so a change of binding energy between faces includes that of their potentials, and spectra wouldn't show it as it stands. Members can differ in their site and coverage, and their own records have the known errors."], "members": [{"member": "Mo", "note": "3d5/2 of surface Ru bonded to 9 Ru, and to Mo of the species; its own record has a doubt; its sort is unchecked against measurements", "r²SCAN": -0.18, "RPBE": -0.18, "PBEsol": -0.18}, {"member": "W", "note": "3d5/2 of surface Ru bonded to 9 Ru, and to W of the species; its sort is unchecked against measurements", "r²SCAN": -0.26, "RPBE": -0.26, "PBEsol": -0.26}], "agreement": {"margin": 0.1, "all methods": {"on_each_member's_sign": {"agree": 2, "disagree": 0}, "on_each_pair's_order": {"agree": 0, "disagree": 0, "too_close_to_tell": 1}}, "RPBE against r²SCAN": {"on_each_member's_sign": {"agree": 2, "disagree": 0}, "on_each_pair's_order": {"agree": 0, "disagree": 0, "too_close_to_tell": 1}, "mean_difference": 0.0, "mean_absolute_difference_as_percent_of_the_mean_size": 0.0, "mean_absolute_difference_in_changes_between_members_as_percent_of_their_mean_size": null}, "PBEsol against r²SCAN": {"on_each_member's_sign": {"agree": 2, "disagree": 0}, "on_each_pair's_order": {"agree": 0, "disagree": 0, "too_close_to_tell": 1}, "mean_difference": 0.0, "mean_absolute_difference_as_percent_of_the_mean_size": 0.0, "mean_absolute_difference_in_changes_between_members_as_percent_of_their_mean_size": null}}}]}